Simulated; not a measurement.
{"formula": "NaAu3Ge", "space_group": "Pa-3", "property": "Mössbauer parameters", "of": {"nucleus": "197Au"}, "method": {"name": "r²SCAN", "program": "dft", "known_error": "Those of linear gold(I) were 11 to 38% too small, and those of square-planar gold(III) up to 1.9 mm/s off, most of all where the measured one is near zero."}, "notes": ["Spin–orbit coupling is left out, which can move the gradients at and beside Au. In our tests it moved some heavy elements' by next to nothing, and Bi's in Bi₂Se₃ by over half."], "caution": "The crystal's structure or ground state is in some doubt; see the notes after the results.", "values": {"sites": {"Au": {"isomer_shift_mm_per_s": null, "quadrupole_splitting_mm_per_s": -1.99, "Vzz_1e21_V_per_m2": -18.4, "asymmetry": 0.36, "Vzz_axis": "towards a neighbouring Ge"}}}, "structure": {"cell": {"a": 9.09}, "sites": [["Na", "8c", 0.0988, 0.0988, 0.0988], ["Au", "24d", 0.092, 0.7319, 0.1358], ["Ge", "8c", 0.3847, 0.3847, 0.3847]], "relaxed_in": "r²SCAN", "starting_structure": "a measured one from the Crystallography Open Database"}, "ground_state": {"method": "r²SCAN", "program": "dft", "energy_above_hull_meV_per_atom": 0, "magnetic_order": "none"}, "notes_on_the_results": {"notes": ["The parameters are for atoms at rest. Velocities are for the γ ray of 77.3 keV. The splitting has the sign of eQVzz, for the ground level's tabulated quadrupole moment Q of +547 mb (Stone, IAEA, INDC(NDS)-0833, 2021).", "At Au the isomer shift comes out as +1.98 mm/s.", "By Löwdin's projections in the DFT code, Au's d orbitals hold 9.73 electrons, and dxy + dx²−y² − (dxz + dyz)/2 − dz² is +0.12, with z along the axis of Vzz. These counts move charge from anions to cations, so they compare only between sites with like neighbours, and to about 0.03 electron. A positive imbalance makes Vzz more positive, but uneven p orbitals, which aren't counted, often outweigh it.", "The isomer shift is against a source in Pt, from the density at the nucleus by a straight line that is fitted to the measured shifts of 12 sites. It misses those by nearly a fifth of their range, so the shift isn't given as a value.", "The remaining notes are on the crystal's structure and ground state.", "The ground state's bands, in r²SCAN, touch or overlap only slightly, and that functional can close a real gap."]}, "run_times": {"this_property": ["r²SCAN single point with electric field gradients (40 atoms, 128 k-points): 2.4 min on 4 vCPUs (Intel Xeon).", "r²SCAN single point with electric field gradients on a coarser k-mesh as a check (40 atoms, 5×5×5 k-mesh): 86 s on 4 vCPUs (Intel Xeon).", "r²SCAN single point (40 atoms, 128 k-points): 94 s on 16 vCPUs (Intel Xeon).", "Together these used 40 vCPU-minutes."]}}